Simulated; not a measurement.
{"formula": "Y5BTe4", "space_group": "I4", "property": "optical response and colour of a metal", "method": {"name": "r²SCAN+rVV10", "program": "dft", "known_error": "In our tests on 21 metals, its reflectance near 633 nm missed the measured one by 4 percentage points in the median, but by 19 to 28 in copper, TiN and AuAl₂, and in an earlier test by 38 in VN."}, "notes": ["The spectrum is that of independent particles, without local fields or spin–orbit coupling. The free electrons' damping isn't calculated, but taken as 0.1 eV. The transitions between bands are smeared by 0.1 eV, and their lifetimes, which would smooth peaks and dips, are left out.", "A reflectance is a flat surface's at normal incidence, and the colour is that of its mirror reflection in daylight. They and ε are means over polarisations. The film is free-standing and has that mean ε, and the sunlight is AM1.5G. The sphere is far smaller than the wavelength, and a value for a range is a mean over photon energy. The dip is the lowest clear local minimum from 390 to 750 nm, and its place is only rough.", "The lowest plasmon is taken as the first energy at which ε₁ rises through zero with an ε₂ under 2, or under 5 if that zero is sharp. The strongest peak of energy loss can lie far higher."], "structure": {"cell": {"a": 9.532, "c": 6.008}, "sites": [["Y", "2a", 0, 0, 0], ["Y", "8c", 0.0915, 0.254, 0.4794], ["B", "2a", 0, 0, 0.4656], ["Te", "8c", 0.0877, 0.3083, 0.9797]], "relaxed_in": "r²SCAN+rVV10", "starting_structure": "a calculated one from the Alexandria database"}, "values": {"unscreened_plasma_energy_of_free_electrons_eV": 3.27, "least_unscreened_plasma_energy_over_polarisations_eV": 3.02, "polarisation_of_plasmon_and_onset": "along c", "lowest_plasmon_eV": 1.13, "interband_onset_eV": null, "width_of_clear_window_above_plasmon_eV": 0.0, "reflectance_percent": {"450 nm": 28, "550 nm": 28, "633 nm": 27, "650 nm": 27}, "permittivity_at_633_nm": {"ε1": 5.4, "ε2": 5.8}, "dip_in_reflectance": {"wavelength_nm": 610, "reflectance_percent": 26}, "interband_ε2": {"0.5 eV": 8.0, "0.75 eV": 3.0, "1 eV": 2.4, "1.25 eV": 2.6, "1.5 eV": 6.3, "2 eV": 5.5, "3 eV": 6.4, "5 eV": 7.9}, "colour_CIELAB": {"L*": 60, "a*": -2, "b*": -1, "C*": 2}, "sunlight_absorbed_by_an_opaque_piece_percent": 65, "daylight_through_a_10_nm_film_percent": 54, "width_of_hyperbolic_range_eV": 0.0, "absorption_of_a_small_sphere_in_water_um2_per_um3": {"400 to 700 nm": 12, "700 to 1350 nm": 11}, "mean_interband_ε2_from_800_to_2500_nm": 3.6}, "ground_state": {"method": "r²SCAN+rVV10", "program": "dft", "energy_above_hull_meV_per_atom": 37, "magnetic_order": "none"}, "notes_on_the_results": {"notes": ["The free electrons' plasma energy is 3.27 eV (3.0 across c and 3.7 along c). The plasmon is given for light polarised along c, where the crystal conducts best. With the transitions between bands, the lowest plasmon lies at 1.13 eV, where that polarisation's ε₁ rises through zero and ε₂, with the free electrons' part, is 2.2. With such a loss a zero counts only if its width is under a fifth of its energy, and this one's width is 0.14 eV, which depends on the assumed damping. By axis, the lowest plasmons are: none under 8 eV (a zero at 1.06 eV is too damped) across c and 1.13 eV along c.", "Up to 8 eV, the mean ε₂ of the transitions between bands has local peaks of 7.2 at 1.7 eV, 10 at 4.2 eV and 10 at 5.5 eV. For light polarised along c, the ε₂ of the transitions between bands is already over 1 at 0.3 eV, the lowest energy that is looked at, so no onset is given. It is over 1 at the plasmon, so no clear window, in which it would stay under 1, opens there.", "Between 0.5 and 5 eV, a small sphere of it in water absorbs with its most prominent peak at 1.03 eV, where its cross-section for each volume is 29 μm² per μm³ and ε is −3.4 + 2.2i for the polarisation that absorbs most. By 5 eV that cross-section has risen further, to 37. The sphere's plasmon needs ε₁ near −3.5 and a small ε₂.", "From 5.87 eV to 6.06 eV, ε₁ is negative for one polarisation and positive for another, and that is the widest of several such stretches. But to count as hyperbolic it has to be larger in size than ε₂ in both, and no such range is 0.05 eV wide. Within that stretch it comes nearest at 5.96 eV, where ε is 0.36 + 8.5i across c and −0.75 + 9.6i along c."]}, "run_times": {"this_property": ["r²SCAN+rVV10 single point with independent-particle optics (10 atoms, 256 k-points, 128-point k-mesh for the optics, 164 bands, k·p interpolation between the k-points): 38 s on 16 vCPUs (AMD EPYC)."]}}